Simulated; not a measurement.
{"series": "Core levels of the products of the adsorption of SiMeCl3 on hydroxylated amorphous oxides", "what_changes": "the oxide", "about": "These values are gathered from the members' own records, and the series may have further members that aren't given here. A pair of members is compared in the methods that have both. The methods disagree on it if two put it in opposite orders, each by more than any stated margin, and it's otherwise too close to tell if one is within that margin. Signs are counted likewise. A percentage is null where the mean size is within the margin. Agreement between methods doesn't show that they're right.", "quantities": [{"quantity": "Si 2p3/2 binding energy from the clean face's vacuum level, in eV", "methods_and_checks": ["Plane-wave PAW DFT in VASP 6.6.1, as the difference of total energies with and without a core hole, corrected on a surface for the hole's periodic images. Each functional takes the same structure, which r²SCAN+rVV10 in our DFT code relaxed, mostly from a learned potential's proposal. Each element's binding energies are tied to one measured line, so the functionals' agreement on their size shows little, and it's their changes between members that test them. The runs have a frozen core, and on our test molecules r²SCAN's 2p shifts of Al, Si, P and S were on average 6 to 7% larger than all-electron PySCF's, by up to 0.6 eV, and some metals' were off by as large a share or more. A small shift whose initial- and final-state parts nearly cancel can be off by a larger one. A member with unlike atoms of an element gives the sort that its note names. Unless the quantity names an element, that atom can be of another element from one member to the next, as the one that binds comes first. Outside metals each face has its own zero, its vacuum level, so a change of binding energy between faces includes that of their potentials, and spectra wouldn't show it as it stands. Members can differ in their site and coverage, and their own records have the known errors."], "members": [{"member": "amorphous Al₂O₃ with 7.2 OH per nm²", "note": "2p3/2 of Si in CH3Cl2Si, bonded to C and 2 Cl, and to O of the surface; its sort is unchecked against measurements", "r²SCAN": 107.62, "HSE06": 107.68, "PBEsol": 107.44}, {"member": "amorphous HfO₂ with 6.7 OH per nm²", "note": "2p3/2 of Si in CH3Cl2Si, bonded to C and 2 Cl, and to O of the surface; its sort is unchecked against measurements", "r²SCAN": 107.28, "HSE06": 107.37, "PBEsol": 107.1}], "agreement": {"margin": 0.1, "all methods": {"on_each_member's_sign": {"agree": 2, "disagree": 0}, "on_each_pair's_order": {"agree": 1, "disagree": 0}}, "HSE06 against r²SCAN": {"on_each_member's_sign": {"agree": 2, "disagree": 0}, "on_each_pair's_order": {"agree": 1, "disagree": 0}, "mean_difference": 0.075, "mean_absolute_difference_as_percent_of_the_mean_size": 0.1, "mean_absolute_difference_in_changes_between_members_as_percent_of_their_mean_size": 8.8}, "PBEsol against r²SCAN": {"on_each_member's_sign": {"agree": 2, "disagree": 0}, "on_each_pair's_order": {"agree": 1, "disagree": 0}, "mean_difference": -0.18, "mean_absolute_difference_as_percent_of_the_mean_size": 0.2, "mean_absolute_difference_in_changes_between_members_as_percent_of_their_mean_size": 0.0}}}, {"quantity": "shift from free SiMeCl3's Si bonded to C and 3 Cl, in eV", "methods_and_checks": ["Plane-wave PAW DFT in VASP 6.6.1, as the difference of total energies with and without a core hole, corrected on a surface for the hole's periodic images. Each functional takes the same structure, which r²SCAN+rVV10 in our DFT code relaxed, mostly from a learned potential's proposal. Each element's binding energies are tied to one measured line, so the functionals' agreement on their size shows little, and it's their changes between members that test them. The runs have a frozen core, and on our test molecules r²SCAN's 2p shifts of Al, Si, P and S were on average 6 to 7% larger than all-electron PySCF's, by up to 0.6 eV, and some metals' were off by as large a share or more. A small shift whose initial- and final-state parts nearly cancel can be off by a larger one. A member with unlike atoms of an element gives the sort that its note names. Unless the quantity names an element, that atom can be of another element from one member to the next, as the one that binds comes first. Outside metals each face has its own zero, its vacuum level, so a change of binding energy between faces includes that of their potentials, and spectra wouldn't show it as it stands. Members can differ in their site and coverage, and their own records have the known errors."], "members": [{"member": "amorphous Al₂O₃ with 7.2 OH per nm²", "note": "2p3/2 of Si in CH3Cl2Si, bonded to C and 2 Cl, and to O of the surface; counted from free SiMeCl3's Si bonded to C and 3 Cl; its sort is unchecked against measurements", "r²SCAN": -1.53, "HSE06": -1.54, "PBEsol": -1.57}, {"member": "amorphous HfO₂ with 6.7 OH per nm²", "note": "2p3/2 of Si in CH3Cl2Si, bonded to C and 2 Cl, and to O of the surface; counted from free SiMeCl3's Si bonded to C and 3 Cl; its sort is unchecked against measurements", "r²SCAN": -1.87, "HSE06": -1.85, "PBEsol": -1.91}], "agreement": {"margin": 0.1, "all methods": {"on_each_member's_sign": {"agree": 2, "disagree": 0}, "on_each_pair's_order": {"agree": 1, "disagree": 0}}, "HSE06 against r²SCAN": {"on_each_member's_sign": {"agree": 2, "disagree": 0}, "on_each_pair's_order": {"agree": 1, "disagree": 0}, "mean_difference": 0.005, "mean_absolute_difference_as_percent_of_the_mean_size": 0.9, "mean_absolute_difference_in_changes_between_members_as_percent_of_their_mean_size": 8.8}, "PBEsol against r²SCAN": {"on_each_member's_sign": {"agree": 2, "disagree": 0}, "on_each_pair's_order": {"agree": 1, "disagree": 0}, "mean_difference": -0.04, "mean_absolute_difference_as_percent_of_the_mean_size": 2.4, "mean_absolute_difference_in_changes_between_members_as_percent_of_their_mean_size": 0.0}}}, {"quantity": "Cl 2p3/2 binding energy from the clean face's vacuum level, in eV", "methods_and_checks": ["Plane-wave PAW DFT in VASP 6.6.1, as the difference of total energies with and without a core hole, corrected on a surface for the hole's periodic images. Each functional takes the same structure, which r²SCAN+rVV10 in our DFT code relaxed, mostly from a learned potential's proposal. Each element's binding energies are tied to one measured line, so the functionals' agreement on their size shows little, and it's their changes between members that test them. The runs have a frozen core, and on our test molecules r²SCAN's 2p shifts of Al, Si, P and S were on average 6 to 7% larger than all-electron PySCF's, by up to 0.6 eV, and some metals' were off by as large a share or more. A small shift whose initial- and final-state parts nearly cancel can be off by a larger one. A member with unlike atoms of an element gives the sort that its note names. Unless the quantity names an element, that atom can be of another element from one member to the next, as the one that binds comes first. Outside metals each face has its own zero, its vacuum level, so a change of binding energy between faces includes that of their potentials, and spectra wouldn't show it as it stands. Members can differ in their site and coverage, and their own records have the known errors."], "members": [{"member": "amorphous Al₂O₃ with 7.2 OH per nm²", "note": "2p3/2 of Cl in CH3Cl2Si, bonded to Si; its sort is unchecked against measurements", "r²SCAN": 205.05, "HSE06": 205.05, "PBEsol": 205.0}, {"member": "amorphous HfO₂ with 6.7 OH per nm²", "note": "2p3/2 of Cl, bonded to Hf of the surface; its sort is unchecked against measurements", "r²SCAN": 202.13, "HSE06": 202.13, "PBEsol": 202.15}], "agreement": {"margin": 0.1, "all methods": {"on_each_member's_sign": {"agree": 2, "disagree": 0}, "on_each_pair's_order": {"agree": 1, "disagree": 0}}, "HSE06 against r²SCAN": {"on_each_member's_sign": {"agree": 2, "disagree": 0}, "on_each_pair's_order": {"agree": 1, "disagree": 0}, "mean_difference": 0.0, "mean_absolute_difference_as_percent_of_the_mean_size": 0.0, "mean_absolute_difference_in_changes_between_members_as_percent_of_their_mean_size": 0.0}, "PBEsol against r²SCAN": {"on_each_member's_sign": {"agree": 2, "disagree": 0}, "on_each_pair's_order": {"agree": 1, "disagree": 0}, "mean_difference": -0.015, "mean_absolute_difference_as_percent_of_the_mean_size": 0.0, "mean_absolute_difference_in_changes_between_members_as_percent_of_their_mean_size": 2.4}}}, {"quantity": "shift from free SiMeCl3's Cl bonded to Si, in eV", "methods_and_checks": ["Plane-wave PAW DFT in VASP 6.6.1, as the difference of total energies with and without a core hole, corrected on a surface for the hole's periodic images. Each functional takes the same structure, which r²SCAN+rVV10 in our DFT code relaxed, mostly from a learned potential's proposal. Each element's binding energies are tied to one measured line, so the functionals' agreement on their size shows little, and it's their changes between members that test them. The runs have a frozen core, and on our test molecules r²SCAN's 2p shifts of Al, Si, P and S were on average 6 to 7% larger than all-electron PySCF's, by up to 0.6 eV, and some metals' were off by as large a share or more. A small shift whose initial- and final-state parts nearly cancel can be off by a larger one. A member with unlike atoms of an element gives the sort that its note names. Unless the quantity names an element, that atom can be of another element from one member to the next, as the one that binds comes first. Outside metals each face has its own zero, its vacuum level, so a change of binding energy between faces includes that of their potentials, and spectra wouldn't show it as it stands. Members can differ in their site and coverage, and their own records have the known errors."], "members": [{"member": "amorphous Al₂O₃ with 7.2 OH per nm²", "note": "2p3/2 of Cl in CH3Cl2Si, bonded to Si; counted from free SiMeCl3's Cl bonded to Si; its sort is unchecked against measurements", "r²SCAN": -1.23, "HSE06": -1.22, "PBEsol": -1.27}, {"member": "amorphous HfO₂ with 6.7 OH per nm²", "note": "2p3/2 of Cl, bonded to Hf of the surface; counted from free SiMeCl3's Cl bonded to Si; its sort is unchecked against measurements", "r²SCAN": -4.15, "HSE06": -4.15, "PBEsol": -4.11}], "agreement": {"margin": 0.1, "all methods": {"on_each_member's_sign": {"agree": 2, "disagree": 0}, "on_each_pair's_order": {"agree": 1, "disagree": 0}}, "HSE06 against r²SCAN": {"on_each_member's_sign": {"agree": 2, "disagree": 0}, "on_each_pair's_order": {"agree": 1, "disagree": 0}, "mean_difference": 0.005, "mean_absolute_difference_as_percent_of_the_mean_size": 0.2, "mean_absolute_difference_in_changes_between_members_as_percent_of_their_mean_size": 0.3}, "PBEsol against r²SCAN": {"on_each_member's_sign": {"agree": 2, "disagree": 0}, "on_each_pair's_order": {"agree": 1, "disagree": 0}, "mean_difference": 0.0, "mean_absolute_difference_as_percent_of_the_mean_size": 1.5, "mean_absolute_difference_in_changes_between_members_as_percent_of_their_mean_size": 2.7}}}, {"quantity": "C 1s binding energy from the clean face's vacuum level, in eV", "methods_and_checks": ["Plane-wave PAW DFT in VASP 6.6.1, as the difference of total energies with and without a core hole, corrected on a surface for the hole's periodic images. Each functional takes the same structure, which r²SCAN+rVV10 in our DFT code relaxed, mostly from a learned potential's proposal. Each element's binding energies are tied to one measured line, so the functionals' agreement on their size shows little, and it's their changes between members that test them. The runs have a frozen core, and on our test molecules r²SCAN's 2p shifts of Al, Si, P and S were on average 6 to 7% larger than all-electron PySCF's, by up to 0.6 eV, and some metals' were off by as large a share or more. A small shift whose initial- and final-state parts nearly cancel can be off by a larger one. A member with unlike atoms of an element gives the sort that its note names. Unless the quantity names an element, that atom can be of another element from one member to the next, as the one that binds comes first. Outside metals each face has its own zero, its vacuum level, so a change of binding energy between faces includes that of their potentials, and spectra wouldn't show it as it stands. Members can differ in their site and coverage, and their own records have the known errors."], "members": [{"member": "amorphous Al₂O₃ with 7.2 OH per nm²", "note": "1s of C in CH3Cl2Si, bonded to 3 H and Si; its sort is unchecked against measurements", "r²SCAN": 289.58, "HSE06": 289.62, "PBEsol": 289.57}, {"member": "amorphous HfO₂ with 6.7 OH per nm²", "note": "1s of C in CH3Cl2Si, bonded to 3 H and Si; its sort is unchecked against measurements", "r²SCAN": 289.02, "HSE06": 289.08, "PBEsol": 289.01}], "agreement": {"margin": 0.1, "all methods": {"on_each_member's_sign": {"agree": 2, "disagree": 0}, "on_each_pair's_order": {"agree": 1, "disagree": 0}}, "HSE06 against r²SCAN": {"on_each_member's_sign": {"agree": 2, "disagree": 0}, "on_each_pair's_order": {"agree": 1, "disagree": 0}, "mean_difference": 0.05, "mean_absolute_difference_as_percent_of_the_mean_size": 0.0, "mean_absolute_difference_in_changes_between_members_as_percent_of_their_mean_size": 3.6}, "PBEsol against r²SCAN": {"on_each_member's_sign": {"agree": 2, "disagree": 0}, "on_each_pair's_order": {"agree": 1, "disagree": 0}, "mean_difference": -0.01, "mean_absolute_difference_as_percent_of_the_mean_size": 0.0, "mean_absolute_difference_in_changes_between_members_as_percent_of_their_mean_size": 0.0}}}, {"quantity": "shift from free SiMeCl3's C bonded to 3 H and Si, in eV", "methods_and_checks": ["Plane-wave PAW DFT in VASP 6.6.1, as the difference of total energies with and without a core hole, corrected on a surface for the hole's periodic images. Each functional takes the same structure, which r²SCAN+rVV10 in our DFT code relaxed, mostly from a learned potential's proposal. Each element's binding energies are tied to one measured line, so the functionals' agreement on their size shows little, and it's their changes between members that test them. The runs have a frozen core, and on our test molecules r²SCAN's 2p shifts of Al, Si, P and S were on average 6 to 7% larger than all-electron PySCF's, by up to 0.6 eV, and some metals' were off by as large a share or more. A small shift whose initial- and final-state parts nearly cancel can be off by a larger one. A member with unlike atoms of an element gives the sort that its note names. Unless the quantity names an element, that atom can be of another element from one member to the next, as the one that binds comes first. Outside metals each face has its own zero, its vacuum level, so a change of binding energy between faces includes that of their potentials, and spectra wouldn't show it as it stands. Members can differ in their site and coverage, and their own records have the known errors."], "members": [{"member": "amorphous Al₂O₃ with 7.2 OH per nm²", "note": "1s of C in CH3Cl2Si, bonded to 3 H and Si; counted from free SiMeCl3's C bonded to 3 H and Si; its sort is unchecked against measurements", "r²SCAN": -1.32, "HSE06": -1.3, "PBEsol": -1.36}, {"member": "amorphous HfO₂ with 6.7 OH per nm²", "note": "1s of C in CH3Cl2Si, bonded to 3 H and Si; counted from free SiMeCl3's C bonded to 3 H and Si; its sort is unchecked against measurements", "r²SCAN": -1.87, "HSE06": -1.84, "PBEsol": -1.92}], "agreement": {"margin": 0.1, "all methods": {"on_each_member's_sign": {"agree": 2, "disagree": 0}, "on_each_pair's_order": {"agree": 1, "disagree": 0}}, "HSE06 against r²SCAN": {"on_each_member's_sign": {"agree": 2, "disagree": 0}, "on_each_pair's_order": {"agree": 1, "disagree": 0}, "mean_difference": 0.025, "mean_absolute_difference_as_percent_of_the_mean_size": 1.6, "mean_absolute_difference_in_changes_between_members_as_percent_of_their_mean_size": 1.8}, "PBEsol against r²SCAN": {"on_each_member's_sign": {"agree": 2, "disagree": 0}, "on_each_pair's_order": {"agree": 1, "disagree": 0}, "mean_difference": -0.045, "mean_absolute_difference_as_percent_of_the_mean_size": 2.8, "mean_absolute_difference_in_changes_between_members_as_percent_of_their_mean_size": 1.8}}}, {"quantity": "shift from the substrate's own line, of a surface atom that the species has changed, in eV", "methods_and_checks": ["Plane-wave PAW DFT in VASP 6.6.1, as the difference of total energies with and without a core hole, corrected on a surface for the hole's periodic images. Each functional takes the same structure, which r²SCAN+rVV10 in our DFT code relaxed, mostly from a learned potential's proposal. Each element's binding energies are tied to one measured line, so the functionals' agreement on their size shows little, and it's their changes between members that test them. The runs have a frozen core, and on our test molecules r²SCAN's 2p shifts of Al, Si, P and S were on average 6 to 7% larger than all-electron PySCF's, by up to 0.6 eV, and some metals' were off by as large a share or more. A small shift whose initial- and final-state parts nearly cancel can be off by a larger one. A member with unlike atoms of an element gives the sort that its note names. Unless the quantity names an element, that atom can be of another element from one member to the next, as the one that binds comes first. Outside metals each face has its own zero, its vacuum level, so a change of binding energy between faces includes that of their potentials, and spectra wouldn't show it as it stands. Members can differ in their site and coverage, and their own records have the known errors."], "members": [{"member": "amorphous Al₂O₃ with 7.2 OH per nm²", "note": "1s of surface O bonded to Al, and to Si of the species; its sort is unchecked against measurements", "r²SCAN": 0.65, "HSE06": 0.65, "PBEsol": 0.65}, {"member": "amorphous HfO₂ with 6.7 OH per nm²", "note": "4f7/2 of surface Hf bonded to 6 O, and to Cl of the species; its sort is unchecked against measurements", "r²SCAN": 0.29, "HSE06": 0.3, "PBEsol": 0.25}], "agreement": {"margin": 0.1, "all methods": {"on_each_member's_sign": {"agree": 2, "disagree": 0}, "on_each_pair's_order": {"agree": 1, "disagree": 0}}, "HSE06 against r²SCAN": {"on_each_member's_sign": {"agree": 2, "disagree": 0}, "on_each_pair's_order": {"agree": 1, "disagree": 0}, "mean_difference": 0.005, "mean_absolute_difference_as_percent_of_the_mean_size": 1.1, "mean_absolute_difference_in_changes_between_members_as_percent_of_their_mean_size": 2.8}, "PBEsol against r²SCAN": {"on_each_member's_sign": {"agree": 2, "disagree": 0}, "on_each_pair's_order": {"agree": 1, "disagree": 0}, "mean_difference": -0.02, "mean_absolute_difference_as_percent_of_the_mean_size": 4.3, "mean_absolute_difference_in_changes_between_members_as_percent_of_their_mean_size": 11.1}}}]}